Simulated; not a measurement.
{"material": "amorphous SiO₂/largely crystalline HfO₂ with an oxide layer of 50% Ga and 50% Zr", "family": "dipole layers between amorphous silica and largely crystalline hafnia", "design": {"dopant": "Zr", "codopant": "Ga", "share": 50}, "added_cations_1e14_per_cm2": {"Ga": 3.63, "Zr": 3.63}, "method": "Learned potentials made this structure. NEP89 quenched the two films, and PET-MAD relaxed them, and then, with every mass set to 25 u, melted the middle of the stack at 5000 K, held it at 3200 K for 4.5 ps, cooled it to 1400 K in 9 ps and then to 100 K, and relaxed it. r²SCAN at 500 eV (PAW, Γ point, dipole correction) then relaxed it for up to 12 steps, towards 0.12 eV/Å. Atoms tagged 0 stayed where the potentials put them, and those tagged 2 moved as one body. The undoped stacks' and crystalline oxides' values were calculated beforehand in the DFT code, with the same PAW files. A threshold shift is the vacuum step of a blank, which is the same stack with a layer of HfO₂, less this stack's.", "check_against_measurements": "This method missed its check: for six elements, differences between mean shifts were 0.32 V off, where 0.25 was allowed and predicting no change gives 0.44. That supports a large change's direction, and not its size. The other quantities are unchecked. No measured shift was compared for Ga. No measured shift was compared for Zr.", "limits": "There is no silicon channel, gate metal or fixed charge, and the layer was put at the interface by hand. The potentials have no explicit long-range electrostatics. PET-MAD's energies favour large dipoles more than r²SCAN's do, so it probably exaggerates differences between layers. The slab's free faces can set its gap. The melt's height is fixed by an assumed volume for each oxide, which the added thickness mostly repeats.", "note": "This is one small glass. Its step scatters from glass to glass by 0.6 to 1.2 V, depending on the layer, so only the mean of many is a prediction. A state's shares are as the DFT code divides it among the atoms, and another division would give other shares.", "zero_of_the_shifts": "The blank only adds HfO₂ to HfO₂, which should shift nothing, yet its vacuum step lies 0.26 ± 0.05 V from that of the stack with no layer, for an unknown cause. So the zero of these shifts is unsure by about that much, and those from the blank were mostly more negative than the measured ones.", "threshold_shift_of_all_cells_V": {"mean": 0.006, "standard_error": 0.062, "cells": 125, "mean_from_the_stack_with_no_layer": 0.278}, "r2SCAN": {"vacuum_step_hafnia_less_silica_eV": -0.919, "slab_gap_eV": 4.295, "highest_filled_state_shares": {"Si": 0.0, "O": 0.95, "Hf": 0.02, "Ga": 0.01, "Zr": 0.02}, "lowest_empty_state_shares": {"Si": 0.0, "O": 0.34, "Hf": 0.15, "Ga": 0.01, "Zr": 0.5}, "threshold_shift_V": -0.589, "largest_force_left_eV_per_angstrom": 0.108, "dopants": {"Ga": {"effective_coordination_number": 4.17, "oxygen_bond_angstrom": 1.868, "share_of_its_oxygens_on_Si": 0.43, "share_of_its_oxygens_on_Hf": 0.43}, "Zr": {"effective_coordination_number": 4.97, "oxygen_bond_angstrom": 2.073, "share_of_its_oxygens_on_Si": 0.24, "share_of_its_oxygens_on_Hf": 0.71}}, "Si_O_Si_bridges": 40, "oxygens_on_one_Si": 15, "O_O_bonds": 0}, "structure_from_the_learned_potentials": {"cell_angstrom": [10.5, 10.5, 29.0], "elements": "Si O O O O O O Si O Si O O Si O Si Si O O O O O O O Si O Si Si Si O Si O O Si O Si O O O Si Si O O O O O O Si Si O O O O O O Si Si O O O O O Si Si O O O O Si O Si O Si O Hf Hf O Hf Hf Hf O O Hf Hf O O Hf Hf O Hf O O O O O O O Hf O Hf Hf O O O Hf O O O O O O Hf O O Hf O O O Hf O O O Hf O O O Hf O Hf O O O O O O O Hf Hf O Hf Hf O O O O Ga O O O O O Ga Zr O O Zr O Zr Ga O Zr O O O Ga O O", "tags": "0001010101010001011001101010100111000001011010011110001100101100101111101222212122212212112121222111122122112211111112222221122111212121122121111111111111111111111111", "positions_angstrom": [[4.192, 7.309, 6.416], [10.113, 2.678, 7.092], [5.676, 0.878, 5.294], [7.181, 9.847, 13.159], [7.445, 2.252, 6.799], [2.429, 7.571, 10.768], [2.158, 2.069, 6.57], [3.535, 8.75, 11.215], [2.629, 6.923, 6.188], [2.453, 4.965, 12.973], [1.363, 6.406, 8.516], [0.788, 5.176, 10.538], [7.486, 5.762, 8.75], [6.693, 7.176, 8.637], [5.198, 10.013, 6.113], [8.068, 0.364, 9.853], [8.448, 8.192, 6.549], [7.49, 5.225, 10.266], [0.526, 9.334, 12.467], [10.499, 6.681, 6.148], [5.989, 3.708, 5.426], [2.77, 4.196, 11.545], [10.394, 7.808, 10.38], [3.377, 1.341, 7.366], [0.65, 10.318, 9.915], [1.363, 6.176, 6.888], [8.297, 0.428, 12.849], [5.959, 2.256, 6.176], [7.686, 1.876, 12.419], [1.162, 3.162, 7.252], [6.44, 9.789, 7.134], [5.96, 5.585, 12.496], [1.13, 6.736, 10.085], [8.966, 10.336, 11.246], [8.837, 1.728, 7.396], [5.156, 6.067, 6.056], [8.263, 9.516, 8.952], [6.666, 4.734, 7.796], [5.213, 7.354, 9.254], [1.644, 3.733, 10.423], [4.788, 8.552, 5.51], [5.092, 1.222, 12.519], [5.004, 5.886, 10.031], [4.737, 2.256, 7.276], [6.62, 0.822, 10.379], [1.644, 3.34, 8.807], [6.424, 5.077, 6.202], [6.222, 1.891, 11.606], [2.473, 9.863, 14.673], [3.976, 5.229, 16.258], [1.335, 4.399, 16.1], [8.926, 6.031, 8.066], [8.643, 1.626, 9.004], [3.774, 10.405, 6.782], [2.918, 4.065, 15.817], [6.027, 5.004, 11.014], [4.245, 7.67, 8.013], [7.83, 5.786, 5.701], [4.881, 8.522, 10.322], [1.404, 4.589, 6.565], [1.463, 2.137, 10.915], [10.456, 9.325, 10.997], [8.938, 6.659, 6.556], [8.978, 0.225, 6.784], [9.463, 3.84, 14.517], [2.813, 1.052, 8.863], [3.373, 6.307, 13.147], [1.977, 0.747, 10.197], [2.927, 10.238, 11.039], [6.266, 9.837, 16.552], [4.132, 8.835, 12.778], [8.029, 9.513, 7.342], [2.596, 9.625, 17.796], [9.568, 1.27, 23.28], [4.32, 9.104, 22.179], [0.822, 7.665, 23.703], [6.069, 1.269, 23.28], [9.333, 10.372, 19.572], [9.568, 6.52, 23.279], [4.541, 1.228, 19.377], [2.57, 7.987, 21.886], [7.818, 9.107, 22.182], [2.57, 6.516, 23.276], [4.353, 4.058, 20.052], [0.816, 5.224, 23.645], [0.819, 3.853, 22.177], [9.673, 5.361, 19.632], [7.814, 5.226, 23.652], [10.432, 5.77, 15.056], [2.187, 1.65, 18.512], [7.82, 2.419, 23.706], [6.108, 3.583, 18.151], [6.07, 2.739, 21.89], [4.674, 7.472, 15.234], [7.821, 7.668, 23.706], [4.319, 7.665, 23.705], [7.818, 3.856, 22.18], [0.785, 4.039, 20.01], [7.994, 2.565, 18.368], [6.239, 5.307, 19.359], [5.367, 9.016, 17.712], [2.57, 2.737, 21.885], [4.317, 2.416, 23.704], [4.479, 7.169, 17.309], [7.814, 10.477, 23.654], [9.557, 0.017, 21.695], [9.596, 7.459, 14.293], [5.328, 10.327, 15.324], [0.822, 2.415, 23.704], [2.565, 0.012, 21.694], [2.772, 0.035, 19.601], [4.526, 6.455, 19.326], [4.308, 9.314, 20.112], [4.171, 2.899, 18.388], [9.879, 1.584, 18.589], [9.457, 0.614, 13.98], [7.452, 8.8, 16.189], [0.82, 9.103, 22.178], [9.568, 7.991, 21.891], [6.065, 0.016, 21.694], [0.816, 10.474, 23.647], [4.319, 3.854, 22.177], [2.566, 5.262, 21.693], [8.204, 2.443, 16.299], [7.883, 4.025, 20.025], [6.07, 6.517, 23.279], [6.063, 5.266, 21.693], [6.073, 10.296, 19.482], [7.678, 9.218, 20.11], [9.384, 8.831, 18.289], [4.32, 10.474, 23.65], [9.535, 4.104, 18.022], [6.07, 7.99, 21.891], [8.048, 6.469, 19.16], [9.557, 5.266, 21.694], [8.228, 7.269, 17.214], [0.854, 8.253, 17.991], [9.569, 2.741, 21.891], [2.57, 1.267, 23.277], [0.804, 3.083, 17.929], [4.319, 5.223, 23.649], [2.543, 7.021, 17.918], [10.295, 6.851, 16.965], [0.865, 9.598, 19.883], [9.664, 2.112, 15.133], [1.566, 7.411, 14.914], [8.396, 5.745, 15.873], [6.16, 4.1, 14.831], [6.732, 0.534, 17.586], [5.832, 3.363, 11.048], [3.177, 8.025, 14.24], [2.157, 0.426, 16.288], [0.943, 5.195, 13.364], [7.652, 1.2, 19.785], [0.284, 8.937, 14.463], [0.707, 6.708, 19.601], [5.052, 5.575, 14.309], [5.389, 10.207, 13.498], [0.676, 1.854, 16.149], [2.581, 5.688, 19.565], [6.286, 6.309, 17.483], [3.386, 2.58, 16.378], [3.247, 4.061, 14.162], [7.823, 4.072, 15.408], [0.505, 9.676, 16.384], [2.566, 4.195, 18.254]]}, "structure_after_r2SCAN": {"cell_angstrom": [10.5, 10.5, 29.0], "elements": "Si O O O O O O Si O Si O O Si O Si Si O O O O O O O Si O Si Si Si O Si O O Si O Si O O O Si Si O O O O O O Si Si O O O O O O Si Si O O O O O Si Si O O O O Si O Si O Si O Hf Hf O Hf Hf Hf O O Hf Hf O O Hf Hf O Hf O O O O O O O Hf O Hf Hf O O O Hf O O O O O O Hf O O Hf O O O Hf O O O Hf O O O Hf O Hf O O O O O O O Hf Hf O Hf Hf O O O O Ga O O O O O Ga Zr O O Zr O Zr Ga O Zr O O O Ga O O", "tags": "0001010101010001011001101010100111000001011010011110001100101100101111101222212122212212112121222111122122112211111112222221122111212121122121111111111111111111111111", "positions_angstrom": [[4.192, 7.309, 6.416], [10.113, 2.678, 7.092], [5.676, 0.878, 5.294], [7.06, 9.606, 12.952], [7.445, 2.252, 6.799], [2.376, 7.501, 10.758], [2.158, 2.069, 6.57], [3.47, 8.685, 11.173], [2.629, 6.923, 6.188], [2.483, 4.718, 12.872], [1.363, 6.406, 8.516], [0.754, 5.119, 10.526], [7.486, 5.762, 8.75], [6.693, 7.176, 8.637], [5.198, 10.013, 6.113], [8.052, 0.364, 9.836], [8.448, 8.192, 6.549], [7.508, 5.192, 10.251], [0.48, 9.156, 12.371], [10.499, 6.681, 6.148], [5.989, 3.708, 5.426], [2.822, 4.075, 11.396], [10.33, 7.738, 10.281], [3.377, 1.341, 7.366], [0.621, 10.254, 9.852], [1.363, 6.176, 6.888], [8.196, 0.189, 12.772], [5.959, 2.256, 6.176], [7.629, 1.69, 12.468], [1.162, 3.162, 7.252], [6.44, 9.789, 7.134], [6.021, 5.553, 12.496], [1.083, 6.674, 10.076], [8.94, 10.266, 11.195], [8.837, 1.728, 7.396], [5.156, 6.067, 6.056], [8.263, 9.516, 8.952], [6.666, 4.734, 7.796], [5.213, 7.354, 9.254], [1.594, 3.67, 10.399], [4.788, 8.552, 5.51], [5.032, 1.093, 12.462], [5.034, 5.883, 10.044], [4.737, 2.256, 7.276], [6.603, 0.816, 10.341], [1.644, 3.34, 8.807], [6.424, 5.077, 6.202], [6.185, 1.82, 11.624], [2.372, 9.474, 14.494], [3.935, 4.84, 16.127], [1.291, 3.975, 15.878], [8.926, 6.031, 8.066], [8.643, 1.626, 9.004], [3.774, 10.405, 6.782], [2.884, 3.679, 15.644], [6.055, 4.971, 11.015], [4.245, 7.67, 8.013], [7.83, 5.786, 5.701], [4.831, 8.532, 10.284], [1.404, 4.589, 6.565], [1.359, 2.073, 10.873], [10.41, 9.245, 10.911], [8.938, 6.659, 6.556], [8.978, 0.225, 6.784], [9.432, 3.454, 14.307], [2.813, 1.052, 8.863], [3.384, 6.059, 13.089], [1.935, 0.699, 10.168], [2.863, 10.18, 11.023], [6.27, 9.435, 16.335], [4.072, 8.649, 12.71], [8.029, 9.513, 7.342], [2.635, 9.021, 17.517], [9.504, 0.651, 23.0], [4.256, 8.484, 21.899], [0.758, 7.045, 23.423], [6.005, 0.649, 23.0], [9.273, 9.831, 19.304], [9.504, 5.9, 22.998], [4.475, 0.673, 19.098], [2.506, 7.368, 21.606], [7.754, 8.487, 21.902], [2.506, 5.897, 22.996], [4.301, 3.479, 19.779], [0.752, 4.605, 23.365], [0.755, 3.234, 21.897], [9.589, 4.812, 19.358], [7.75, 4.607, 23.372], [10.353, 5.355, 14.855], [2.129, 1.048, 18.192], [7.756, 1.799, 23.426], [6.046, 3.083, 17.858], [6.006, 2.12, 21.61], [4.584, 7.179, 15.186], [7.756, 7.049, 23.426], [4.254, 7.046, 23.424], [7.754, 3.237, 21.9], [0.708, 3.453, 19.736], [7.921, 2.004, 18.101], [6.163, 4.768, 19.099], [5.412, 8.616, 17.522], [2.505, 2.117, 21.605], [4.253, 1.796, 23.424], [4.369, 6.814, 17.22], [7.75, 9.858, 23.374], [9.493, -0.602, 21.415], [9.566, 7.058, 14.058], [5.279, 10.011, 15.192], [0.758, 1.796, 23.424], [2.501, -0.607, 21.414], [2.742, -0.549, 19.323], [4.439, 5.913, 19.146], [4.261, 8.732, 19.833], [4.144, 2.354, 18.109], [9.806, 1.043, 18.316], [9.364, 0.22, 13.888], [7.423, 8.384, 15.928], [0.756, 8.484, 21.898], [9.504, 7.372, 21.611], [6.0, -0.603, 21.414], [0.752, 9.855, 23.367], [4.255, 3.235, 21.897], [2.502, 4.643, 21.413], [8.103, 2.017, 16.013], [7.805, 3.458, 19.746], [6.005, 5.898, 22.999], [5.999, 4.646, 21.412], [6.042, 9.788, 19.257], [7.618, 8.653, 19.828], [9.308, 8.291, 18.031], [4.256, 9.855, 23.37], [9.473, 3.569, 17.736], [6.006, 7.37, 21.611], [7.968, 5.909, 18.914], [9.493, 4.647, 21.413], [8.11, 6.808, 16.989], [0.79, 7.714, 17.738], [9.505, 2.122, 21.611], [2.505, 0.648, 22.997], [0.736, 2.567, 17.707], [4.255, 4.604, 23.369], [2.44, 6.464, 17.731], [10.18, 6.304, 16.774], [0.819, 9.029, 19.579], [9.628, 1.739, 14.953], [1.494, 7.055, 14.823], [8.242, 5.347, 15.579], [6.059, 3.67, 14.554], [6.783, 0.114, 17.371], [5.859, 3.322, 11.093], [3.117, 7.706, 14.146], [2.097, -0.014, 16.134], [0.952, 4.864, 13.202], [7.624, 0.668, 19.585], [0.192, 8.57, 14.313], [0.622, 6.135, 19.379], [5.065, 5.294, 14.253], [5.299, 10.014, 13.364], [0.64, 1.422, 15.912], [2.498, 5.116, 19.329], [6.173, 5.898, 17.272], [3.357, 2.157, 16.116], [3.257, 3.762, 13.997], [7.73, 3.643, 15.124], [0.433, 9.257, 16.251], [2.517, 3.632, 18.009]]}, "run_times": ["melt and quench of 2 cells with the learned potential PET-MAD, 64 runs (166 atoms): 2,154 to 4,766 s each on 4 vCPUs (AMD EPYC, Intel Xeon).", "r²SCAN relaxation, 128 runs (166 atoms): 99 to 749 s each on 16 vCPUs (AMD EPYC, Intel Xeon).", "HSE06 single point, 4 runs (166 atoms): 464 to 892 s each on 16 vCPUs (AMD EPYC, Intel Xeon)."]}